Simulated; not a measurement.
{"step": "MoBr2* + H* → MoBr* + HBr*", "face": "Mo(110)", "about": "Part of a network of reactions for the thermal atomic layer deposition of Mo on itself. The slab was cut from the crystal at rev-vdW-DF2's lattice (a = 3.149 Å), and is 6.7 Å thick, with its lowest 50% of atoms held. In rev-vdW-DF2's tests of this slab with Cl, CO and an adatom, a finer k-mesh than the energies' moved an energy of adsorption by up to 0.03 eV (1.5%), a wider cell (where the site was the same) by 0.02 eV (0.8%), and more held layers by 0.02 eV (0.9%), where the percentages are of those energies' mean size. ", "method": "Plane-wave PAW DFT in our DFT code. rev-vdW-DF2 made the structures and vibrations, from starts that learned potentials proposed, and r²SCAN+rVV10, optB88-vdW and RPBE are single points on those structures. optB88-vdW is close kin to rev-vdW-DF2, so their agreement shows little, and RPBE has no dispersion, so it binds large fragments too weakly. A star marks what is adsorbed. Each fragment is alone in its cell on a clean face, where a film that grows is crowded and rough. Energies are electronic, with no zero-point energy unless they say so. The slab is Mo64, with its lowest 32 atoms held, in a cell of 1.12 nm² by 22.5 Å, with a dipole correction. Its k-mesh is 2×2 shifted for structures and 3×3 for energies, which are extrapolated from a Gaussian smearing of 0.2 eV. Each energy had a search for lower electronic states. rev-vdW-DF2's also tested for a magnet, and the other methods have spin only where it found one. Wavenumbers are with the slab held still, so by the reduced mass the stretch of a bond to one of its atoms is too low, by up to about half where that atom is much the lighter. Reactants and products are each at their lowest found, and apart, from runs that aren't among those timed here. Atoms count as bonded within 1.22 times the sum of their covalent radii plus 0.1 Å, and hollows of different stacking aren't told apart.", "search": "The learned potential PET-MAD began 36 scans and 80 guesses with the bonds half made, and refined the lowest. DFT tried 1 of the lowest paths, and a lower one may exist. Moves between sites and conformers are taken to be faster than the step. One calculator jumped between all these structures, which is the likely cause of any warning on its trajectory's energy.", "known_errors": ["Against 15 barriers of small molecules on Ru, Rh, Ir and NiAl, derived from measurements (three are those of functionals that match molecular beams, one of them RPBE), the mean absolute error was 0.41 eV (46% of the mean size) in rev-vdW-DF2, 0.50 (55%) in r²SCAN+rVV10, 0.35 (39%) in optB88-vdW and 0.16 (18%) in RPBE. On average rev-vdW-DF2 put the 7 from the gas 0.56 eV (77%) too low, the 5 splittings on the surface 0.29 eV (31%) too low and the 3 recombinations 0.28 eV (22%) too high. In rev-vdW-DF2, 29 differences between them of over 0.2 eV (0.87 on average) were 58% off, and 86% had the right sign. So rev-vdW-DF2 missed our pass mark (0.2 eV and 25%, with differences under 50% off and 85% right in sign). RPBE met it. Trends between faces are barely tested. No measured case had a halogen, a precursor or a large ligand, or was on Mo or a silicide.", "In all 26 whole reactions that were checked against tabulated enthalpies (of metal halides, carbonyls and RuO₄), all four methods put the way from the gaseous precursor to the film too far uphill, by a mean 1.6 to 1.9 eV a molecule (47% to 57% of the mean size). Their spread doesn't show this error, and how it's shared among the steps is unknown.", "A random 162 steps were searched again on PET-MAD alone, about three times as hard and from another seed. In rev-vdW-DF2 its top was over 0.1 eV lower (about 14% of a typical barrier) in 24, and that much higher in 11. Only 10 of the lower ones were converged saddles that lead to the products, and those were at most 0.5 eV lower.", "As a test of the program alone, VASP made r²SCAN+rVV10 single points on the same structures for 1099 steps of smaller fragments without spin. Its barriers differed from our DFT code's by a mean 0.004 eV (0.6% of their mean size), and by at most 0.03."], "outcome": "On the lowest proposed path DFT couldn't converge this step's saddle, so the barrier is only an estimate, which may be too high or too low. The top is no stationary point: DFT relaxed it with its reacting coordinates held where PET-MAD's path was highest, and with springs on any other bond within the adsorbate that was about to part. ", "reaction_energy_eV": {"rev-vdW-DF2": 2.47, "r²SCAN+rVV10": 2.63, "optB88-vdW": 2.5, "RPBE": 2.46, "range": "0.17 eV, 7% of their mean size (0.16 eV without RPBE)", "signs": "agree"}, "in_rev-vdW-DF2": {"apart": {"MoBr2*": "Mo to 4 Mo; Br to 1 Mo (×2)", "H*": "H to 3 Mo", "MoBr*": "Mo to 4 Mo; Br to 1 Mo", "HBr*": "Br to 2 Mo"}, "at_the_top": {"bonds_to_the_slab_Å": {"Mo1–Mo(s)": [2.36, 2.42, 2.63, 3.02], "Br2–Mo(s)": [2.7, 2.83], "Br3–Mo(s)": [2.72, 2.73, 2.78], "H4–Mo(s)": [2.05]}, "own_bonds_Å": {"Mo1–Br3": 3.04, "Br2–H4": 1.51}, "bader_charge_e": -0.85, "bader_charges_e": {"Mo1": -0.01, "Br2": -0.29, "Br3": -0.54, "H4": -0.01}, "work_function_eV": {"clean": 4.84, "with_it": 4.26}, "d_band_centre_of_the_bonded_atoms_when_clean_eV": -0.21, "largest_move_of_a_slab_atom_Å": 0.12, "wavenumbers_cm-1": "637i 187i 62 63 69 71 82 127 143 190 234 1532", "structure_Å": "Mo1 0.00 0.00 1.79; Br2 -3.54 -2.73 2.41; Br3 2.99 -0.32 2.23; H4 -2.21 -2.99 1.74; Mo(s) 1.57 -1.27 0.10; Mo(s) 0.63 1.39 -0.01; Mo(s) -1.15 -1.21 0.04; Mo(s) -2.11 1.34 0.09; Mo(s) -4.00 -1.20 0.07; Mo(s) -2.93 -3.84 0.02; Mo(s) 4.32 -1.29 0.07; Mo(s) 3.38 1.34 0.04"}}, "notes": ["In rev-vdW-DF2, r²SCAN+rVV10, optB88-vdW, RPBE the top lies below the reactants or the products, so the barrier is only the rise to the higher of those."], "run_times": ["a search for a fragment's poses with the learned potential PET-MAD (67 atoms): 260 s on 16 vCPUs (AMD EPYC).", "a search for a step's saddles with the learned potential PET-MAD (68 atoms): 1,223 s on 16 vCPUs (AMD EPYC).", "rev-vdW-DF2 search for a saddle and its ends in our DFT code, with the learned potential PET-MAD choosing the steps (68 atoms): 492 s on 16 vCPUs (AMD EPYC).", "rev-vdW-DF2 relaxation of a slab in our DFT code (64 atoms): 29 s on 16 vCPUs (AMD EPYC).", "rev-vdW-DF2 single point on a slab in our DFT code, with a search for lower electronic states, 3 runs (64 to 68 atoms): 19 to 254 s each on 16 vCPUs (AMD EPYC).", "r²SCAN+rVV10 single point on a slab in our DFT code, with a search for lower electronic states, 2 runs (64 to 68 atoms): 123 to 137 s each on 16 vCPUs (AMD EPYC).", "optB88-vdW single point on a slab in our DFT code, with a search for lower electronic states, 2 runs (64 to 68 atoms): 37 to 60 s each on 16 vCPUs (AMD EPYC).", "RPBE single point on a slab in our DFT code, with a search for lower electronic states, 2 runs (64 to 68 atoms): 32 to 38 s each on 16 vCPUs (AMD EPYC).", "rev-vdW-DF2 force constants of an adsorbate by finite differences in our DFT code (68 atoms): 341 s on 16 vCPUs (AMD EPYC)."]}